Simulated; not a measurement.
{"formula": "USe2O7", "space_group": "P-1", "property": "one free layer's structure and bands, and the energy to peel it off the crystal", "method": {"name": "r²SCAN+rVV10, with HSE06 for the gap that is marked so", "program": "dft", "known_error": "In our tests its exfoliation energies lay within the wide scatter of measurements for three crystals and 35% under the one measurement for a fourth, the gaps of 11 monolayers were on average a fifth narrower than tunnelling spectra give on a substrate (which itself narrows them), and the ionisation energies of three dichalcogenides were within 0.15 eV of the usual values on a substrate, so that with the narrow gaps their affinities came out 0.4 to 0.6 eV too large, while wide-gap BN's ionisation energy was 1.5 eV too small. Those tests were all without HSE06."}, "notes": ["The layer is polar, so its ionisation energies and affinities are for its lower face and then its upper one, by the heights in its structure.", "The layer's other figures leave out spin–orbit coupling.", "The shortest contact between the crystal's layers is Se–O.", "The layer was relaxed with about 14 Å of vacuum between its images, keeping its symmetry, and wasn't tested for distortions or unstable vibrations. Its cell is converged to about 0.3% by its stress, with any steps made between relaxations in fixed cells.", "The space group and the ground state are the bulk crystal's, as are the sizes of the errors in the later notes, though their warnings about the method hold for the layer too.", "The remaining notes are on the crystal's structure and ground state.", "Where empty 5f levels set the gap, that in r²SCAN+rVV10 can be far narrower than a hybrid functional's, and we haven't tested it against measurement.", "With spin–orbit coupling a gap in r²SCAN+rVV10 is usually too narrow, so it needn't be nearer the real one than the gap without."], "caution": "Some of these results are doubtful; see the notes after them.", "structure": {"free_layer": {"layer_group_in_its_standard_setting": "p112", "cell": {"a": 6.708, "b": 9.347, "gamma": 94.74}, "columns": ["element", "x", "y", "height_Å"], "atoms": [["U", 0.1503, 0.6997, -0.084], ["U", 0.8497, 0.3003, -0.084], ["Se", 0.3603, 0.354, -1.279], ["Se", 0.6397, 0.646, -1.279], ["Se", 0.2232, 0.0716, 1.258], ["Se", 0.7768, 0.9284, 1.258], ["O", 0.5, 0.5, -2.138], ["O", 0.1884, 0.7409, -1.797], ["O", 0.8116, 0.2591, -1.797], ["O", 0.1728, 0.4436, -0.63], ["O", 0.8272, 0.5564, -0.63], ["O", 0.1192, 0.1512, -0.051], ["O", 0.8808, 0.8488, -0.051], ["O", 0.4933, 0.6661, 0.043], ["O", 0.5067, 0.3339, 0.043], ["O", 0.3013, 0.9234, 0.595], ["O", 0.6987, 0.0766, 0.595], ["O", 0.1076, 0.6575, 1.616], ["O", 0.8924, 0.3425, 1.616], ["O", 0.0, 0.0, 2.138]], "relaxed_in": "r²SCAN+rVV10"}, "bulk_crystal": {"cell": {"a": 6.691, "b": 9.386, "c": 11.333, "alpha": 109.56, "beta": 92.92, "gamma": 94.12}, "sites": [["U", "2i", 0.0735, 0.4541, 0.2621], ["U", "2i", 0.3702, 0.8482, 0.26], ["Se", "2i", 0.0109, 0.133, 0.3829], ["Se", "2i", 0.1565, 0.2484, 0.8491], ["Se", "2i", 0.432, 0.5406, 0.8459], ["Se", "2i", 0.4636, 0.2673, 0.3859], ["O", "2i", 0.0182, 0.3488, 0.0993], ["O", "2i", 0.0419, 0.6858, 0.2098], ["O", "2i", 0.0674, 0.7495, 0.6875], ["O", "2i", 0.0977, 0.9959, 0.2626], ["O", "2i", 0.1338, 0.5651, 0.4225], ["O", "2i", 0.2472, 0.232, 0.4652], ["O", "2i", 0.2647, 0.5061, 0.7229], ["O", "2i", 0.286, 0.1803, 0.723], ["O", "2i", 0.3061, 0.4289, 0.9286], ["O", "2i", 0.3438, 0.8719, 0.4205], ["O", "2i", 0.3471, 0.3104, 0.2676], ["O", "2i", 0.3923, 0.8169, 0.0978], ["O", "2i", 0.39, 0.5772, 0.2181], ["O", "2i", 0.4749, 0.9066, 0.6884]], "relaxed_in": "r²SCAN+rVV10", "starting_structure": "a calculated one from the Materials Project"}}, "values": {"exfoliation_energy_meV_per_Å2": 17.1, "exfoliation_energy_meV_per_atom": 54, "layer_band_gap_eV": 2.73, "layer_gap_is_direct": true, "layer_valence_top_at": "Γ", "layer_conduction_bottom_at": "Γ", "layer_band_gap_hse06_eV": 4.43, "layer_band_gap_with_spin_orbit_eV": 2.33, "layer_ionisation_energy_eV": [7.59, 7.64], "layer_electron_affinity_eV": [4.86, 4.91], "layer_step_in_vacuum_level_eV": 0.05, "layer_magnetic_order": "none", "layer_thickness_between_outermost_nuclei_Å": 4.28, "layer_strain_when_freed_percent": {"least": -0.8, "greatest": 0.5}, "layer_spacing_in_the_crystal_Å": 5.32, "shortest_contact_between_layers_Å": 2.9}, "ground_state": {"method": "r²SCAN+rVV10", "program": "dft", "energy_above_hull_meV_per_atom": 2, "magnetic_order": "none"}, "notes_on_the_results": {"notes": ["Where the edges lie is less sure than the gap, since other valleys may come close.", "In HSE06, by the DFT code, at the same positions and without spin–orbit coupling or a dipole correction, the layer's gap is 4.43 eV, direct or nearly so. Spin–orbit coupling, which is left out, may narrow this gap, as it does those of UO₃'s forms by 0.4 to 1.0 eV (Wei et al., 2025). Without it, HSE06's gaps for four of those are 0.3 to 1.3 eV wider than the measured ones. A uranyl group also absorbs light from about 2.5 eV (Skrodzki et al., 2018, Sci. Rep. 8, 11629), by an excitation within the group, which a band gap leaves out. The crystal's gap in HSE06 is 4.24 eV.", "In the DFT code's r²SCAN+rVV10, with no dipole correction, the layer's gap is 2.33 eV with spin–orbit coupling and 2.73 eV without.", "The remaining notes are on the crystal's structure and ground state.", "The ground state's band edges weren't searched for again with spin–orbit coupling, so its gap with that may be too wide."]}, "run_times": {"this_property": ["r²SCAN+rVV10 single point, 21 runs: from 13 s (20 atoms, 12 k-points, cell with vacuum) to 35 s (40 atoms, 36 k-points) on 16 vCPUs (AMD EPYC), summing to 8.5 min.", "r²SCAN+rVV10 single point, 2 runs (20 atoms, cell with vacuum): 33 s (12 k-points) and 33 s (6 k-points) on 4 vCPUs (AMD EPYC).", "r²SCAN+rVV10 relaxation in a fixed cell, 5 runs (20 atoms, 12 k-points, cell with vacuum): from 20 s (6 steps) to 32 s (8 steps) on 16 vCPUs (AMD EPYC), summing to 2.2 min.", "r²SCAN+rVV10 single point with band energies, 4 runs (20 atoms, cell with vacuum): from 16 s (8 k-points, bands at 10 k-points) to 25 s (8 k-points, bands at 30 k-points) on 16 vCPUs (AMD EPYC), summing to 87 s.", "HSE06 single point with band energies, 2 runs (bands at 1 k-point): 4.0 min (20 atoms, 6 k-points, cell with vacuum) and 7.0 min (40 atoms, 18 k-points) on 32 vCPUs (AMD EPYC).", "r²SCAN+rVV10+SOC single point with band energies, 2 runs (20 atoms, 6 k-points, cell with vacuum): 49 s (bands at 12 k-points) and 51 s (with a search for the band edges over many further k-points) on 16 vCPUs (AMD EPYC).", "Together these used 9.6 vCPU-hours."]}}